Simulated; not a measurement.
{"step": "PF3* → PF2* + F*", "face": "RhAl(110)", "about": "Part of a network of reactions for the thermal atomic layer deposition of RhAl on itself. The slab was cut from the crystal at rev-vdW-DF2's lattice (a = 2.990 Å), and is 6.4 Å thick, with its lowest 50% of atoms held and Al and Rh outermost. In rev-vdW-DF2 it had the lowest surface energy of 8 endings of 5 low-index faces that aren't polar, each in its smallest cell, at chemical potentials midway between those of the film's equilibria with its two neighbouring solids. In rev-vdW-DF2's tests of this slab with Cl, CO and an adatom, a finer k-mesh than the energies' moved an energy of adsorption by up to 0.04 eV (2.3%), a wider cell (where the site was the same) by 0.009 eV (0.5%), and more held layers by 0.06 eV (3.7%), where the percentages are of those energies' mean size.", "method": "Plane-wave PAW DFT in our DFT code. rev-vdW-DF2 made the structures and vibrations, from starts that learned potentials proposed, and r²SCAN+rVV10, optB88-vdW and RPBE are single points on those structures. optB88-vdW is close kin to rev-vdW-DF2, so their agreement shows little, and RPBE has no dispersion, so it binds large fragments too weakly. A star marks what is adsorbed. Each fragment is alone in its cell on a clean face, where a film that grows is crowded and rough. Energies are electronic, with no zero-point energy unless they say so. The slab is Al32Rh32, with its lowest 32 atoms held, in a cell of 1.01 nm² by 22.5 Å, with a dipole correction. Its k-mesh is 2×2 shifted for structures and 3×3 for energies, which are extrapolated from a Gaussian smearing of 0.2 eV. Each energy had a search for lower electronic states. rev-vdW-DF2's also tested for a magnet, and the other methods have spin only where it found one. Wavenumbers are with the slab held still, so by the reduced mass the stretch of a bond to one of its atoms is too low, by up to about half where that atom is much the lighter. Reactants and products are each at their lowest found, and apart, from runs that aren't among those timed here. Free molecules and solids were relaxed in rev-vdW-DF2 too, in cells and meshes of their own, and each method has one cutoff for them and the slab. Atoms count as bonded within 1.22 times the sum of their covalent radii plus 0.1 Å, and hollows of different stacking aren't told apart.", "search": "The learned potential PET-MAD began 18 scans and 40 guesses with the bonds half made, and refined the lowest, which it also tried at 24 other places. Another learned potential climbed from 32 copies of the lowest tops. DFT tried 2 of the lowest paths, and a lower one may exist. Moves between sites and conformers are taken to be faster than the step. One calculator jumped between all these structures, which is the likely cause of any warning on its trajectory's energy.", "known_errors": ["Against 15 barriers of small molecules on Ru, Rh, Ir and NiAl, derived from measurements (three are those of functionals that match molecular beams, one of them RPBE), the mean absolute error was 0.41 eV (46% of the mean size) in rev-vdW-DF2, 0.50 (55%) in r²SCAN+rVV10, 0.35 (39%) in optB88-vdW and 0.16 (18%) in RPBE. On average rev-vdW-DF2 put the 7 from the gas 0.56 eV (77%) too low, the 5 splittings on the surface 0.29 eV (31%) too low and the 3 recombinations 0.28 eV (22%) too high. In rev-vdW-DF2, 29 differences between them of over 0.2 eV (0.87 on average) were 58% off, and 86% had the right sign. So rev-vdW-DF2 missed our pass mark (0.2 eV and 25%, with differences under 50% off and 85% right in sign). RPBE met it. Trends between faces are barely tested. No measured case had a halogen, a precursor or a large ligand, or was on Mo or a silicide.", "A random 162 steps were searched again on PET-MAD alone, about three times as hard and from another seed. In rev-vdW-DF2 its top was over 0.1 eV lower (about 14% of a typical barrier) in 24, and that much higher in 11. Only 10 of the lower ones were converged saddles that lead to the products, and those were at most 0.5 eV lower.", "As a test of the program alone, VASP made r²SCAN+rVV10 single points on the same structures for 1099 steps of smaller fragments without spin. Its barriers differed from our DFT code's by a mean 0.004 eV (0.6% of their mean size), and by at most 0.03."], "outcome": "The top is a saddle that was converged on DFT's forces, with a negative curvature along its mode. DFT relaxations from its two sides gave the structures before and after it. Those could stop at 0.05 eV/Å, so either may be a shelf and no true minimum.", "top_above_the_reactants_eV": {"rev-vdW-DF2": 0.94, "r²SCAN+rVV10": 1.13, "optB88-vdW": 0.86, "RPBE": 1.02, "range": "0.27 eV, 27% of their mean size (0.27 eV without RPBE)"}, "top_above_the_free_molecule_eV": {"rev-vdW-DF2": -0.81, "r²SCAN+rVV10": -1.01, "optB88-vdW": -0.84, "RPBE": -0.17, "range": "0.84 eV, 119% of their mean size (0.20 eV without RPBE)", "signs": "agree"}, "reaction_energy_eV": {"rev-vdW-DF2": -0.2, "r²SCAN+rVV10": -0.13, "optB88-vdW": -0.23, "RPBE": -0.15, "range": "0.10 eV, 56% of their mean size (0.10 eV without RPBE)", "signs": "agree"}, "rates": {"about": "By transition-state theory, at kT/h over the highest in free energy of the top and the two sides, with no tunnelling, diffusion or count of equivalent paths. Where two fragments meet, a constant is per site, and is to be multiplied by both coverages. The adsorbate's atoms vibrate harmonically on a rigid slab, with imaginary modes and those under 50 cm⁻¹ raised to that, which understates the entropy of what is loosely bound.", "°C": [200, 300, 400], "forward": {"rev-vdW-DF2_zero_point_change_to_the_top_eV": -0.06, "rev-vdW-DF2_prefactor_over_the_top_at_300_°C_per_s": "1.6e+13", "log10_rate_constant_per_s": {"rev-vdW-DF2": [3.8, 5.5, 6.7], "r²SCAN+rVV10": [1.7, 3.8, 5.2], "optB88-vdW": [4.6, 6.1, 7.2], "RPBE": [2.8, 4.7, 6.0], "range": [2.9, 2.3, 2.0], "range_without_RPBE": [2.9, 2.3, 2.0]}}, "backward": {"rev-vdW-DF2_zero_point_change_to_the_top_eV": -0.01, "rev-vdW-DF2_prefactor_over_the_top_at_300_°C_per_s": "6.3e+12", "log10_rate_constant_per_s": {"rev-vdW-DF2": [0.8, 2.9, 4.4], "r²SCAN+rVV10": [-0.5, 1.9, 3.5], "optB88-vdW": [1.3, 3.3, 4.7], "RPBE": [0.4, 2.6, 4.1], "range": [1.8, 1.4, 1.2], "range_without_RPBE": [1.8, 1.4, 1.2]}}, "from_the_gas": {"about": "Of an ideal gas that is trapped at every collision, and then either leaves or takes this step, on 15 sites a nm².", "collisions_per_site_and_s_at_10_Pa": [8600.0, 7800.0, 7200.0], "log10_chance_per_collision": {"rev-vdW-DF2": [0.0, 0.0, 0.0], "r²SCAN+rVV10": [0.0, 0.0, 0.0], "optB88-vdW": [0.0, 0.0, 0.0], "RPBE": [-2.0, -2.1, -2.2], "range": [2.0, 2.1, 2.2], "range_without_RPBE": [0.0, 0.0, 0.0]}}}, "in_rev-vdW-DF2": {"apart": {"PF3*": "P to 1 Rh", "F*": "F to 1 Al", "PF2*": "P to 2 Al and 2 Rh"}, "along_the_path": {"before": {"eV_against_the_top_on_the_structures_mesh": -0.93, "parting_P2–F4_Å": 1.58, "bonded": "P to 1 Rh"}, "top": {"eV_against_the_top_on_the_structures_mesh": 0.0, "parting_P2–F4_Å": 2.62, "bonded": "P to 1 Rh; F to 1 Al"}, "after": {"eV_against_the_top_on_the_structures_mesh": -1.16, "parting_P2–F4_Å": 3.93, "bonded": "P to 2 Al and 2 Rh; F to 1 Al"}}, "at_the_top": {"bonds_to_the_slab_Å": {"P2–Rh(s)": [2.1], "F4–Al(s)": [1.73]}, "own_bonds_Å": {"F1–P2": 1.58, "P2–F3": 1.58}, "bader_charge_e": -0.68, "bader_charges_e": {"F1": -0.78, "P2": 1.76, "F3": -0.79, "F4": -0.87}, "work_function_eV": {"clean": 5.05, "with_it": 5.24}, "d_band_centre_of_the_bonded_atoms_when_clean_eV": -1.61, "largest_move_of_a_slab_atom_Å": 0.4, "wavenumbers_cm-1": "116i 43 56 70 112 148 177 235 415 505 810 839", "structure_Å": "F1 0.00 0.00 3.19; P2 1.03 0.27 2.02; F3 2.30 0.37 2.95; F4 1.65 -2.27 2.12; Rh(s) 0.79 0.12 -0.06; Al(s) 1.69 -2.39 0.40"}}, "notes": ["No barrier was sought between the gas and its adsorbed state."], "run_times": ["a search for a fragment's poses with the learned potential PET-MAD (68 atoms): 259 s on 16 vCPUs (AMD EPYC).", "a search for a step's saddles with the learned potential PET-MAD (68 atoms): 576 s on 16 vCPUs (AMD EPYC).", "rev-vdW-DF2 search for a saddle and its ends in our DFT code, with the learned potential PET-MAD choosing the steps, 2 runs (68 atoms): 306 to 412 s each on 16 vCPUs (AMD EPYC, Intel Xeon).", "rev-vdW-DF2 relaxation of a slab in our DFT code (64 atoms): 21 s on 16 vCPUs (AMD EPYC).", "rev-vdW-DF2 single point on a slab in our DFT code, with a search for lower electronic states, 3 runs (64 to 68 atoms): 12 to 143 s each on 16 vCPUs (AMD EPYC).", "r²SCAN+rVV10 single point on a slab in our DFT code, with a search for lower electronic states, 2 runs (64 to 68 atoms): 55 to 92 s each on 16 vCPUs (AMD EPYC).", "optB88-vdW single point on a slab in our DFT code, with a search for lower electronic states, 2 runs (64 to 68 atoms): 19 to 30 s each on 16 vCPUs (AMD EPYC).", "RPBE single point on a slab in our DFT code, with a search for lower electronic states, 2 runs (64 to 68 atoms): 16 to 36 s each on 16 vCPUs (AMD EPYC, Intel Xeon).", "searches for saddles and their ends with a learned potential, and not DFT (68 atoms): 6 s on one shared H100.", "rev-vdW-DF2 force constants of an adsorbate by finite differences in our DFT code (68 atoms): 200 s on 16 vCPUs (AMD EPYC)."]}